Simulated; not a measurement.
{"formula": "Y2Mg3Ga4", "space_group": "Cmce", "property": "orbital make-up of the electronic states", "method": {"name": "r²SCAN, with Löwdin's projections of the states", "program": "our DFT code", "known_error": "In our tests on 61 crystals, our DFT code and VASP agreed within 0.05 eV on a centre and 1 point on a share nine times in ten, but another choice of orbitals often changes a share by 10 to 60% of itself, and typically moves a centre by 0.1 eV, or by 0.3 for an early metal's d and 0.7 for a metal's p."}, "notes": ["Our DFT code projects the states on free atoms' orbitals, made orthogonal by Löwdin's method, and our own script averages over energy, so counts and shares are approximate.", "A shell's centre is the mean energy of the middle 80% of its filled states, over all its element's atoms, and its marks are the means around their 10% and 90% points. Its count includes its share of the bonds, so a formally empty shell has one too.", "Energies are from the Fermi level, and states are counted down to −17 eV. A shell may have gaps between its marks, so its centre is a mean and needn't be a level. Weight in a distant band can pull a mark far out, and the centre too.", "Densities of states are of both spins, and are converged to about 5%, except beside narrow peaks and in dips. Those at the Fermi level are averaged over about 0.1 eV, so beside a steep edge they take in its tail.", "The rest of the states lies in shells that aren't named, such as most elements' outer s, or in no orbital, as between the atoms. Most metals' empty p shells aren't projected on, so their neighbours' counts and shares take in part of that weight.", "The d shell of Y is wide enough to take in part of the neighbours' states, so its weight in the filled states and at the Fermi level can be too high."], "structure": {"cell": {"a": 6.006, "b": 16.431, "c": 7.614}, "sites": [["Y", "8f", 0, 0.0979, 0.4011], ["Mg", "4a", 0, 0, 0], ["Mg", "8e", 0.25, 0.2652, 0.25], ["Ga", "8e", 0.25, 0.4338, 0.25], ["Ga", "8f", 0, 0.1646, 0.0203]], "relaxed_in": "r²SCAN", "starting_structure": "a calculated one from the Alexandria database"}, "values": {"filled_shells": {"Y 4d": {"electrons_per_atom": 2.2, "centre_eV": -1.79, "lower_mark_eV": -5.8, "upper_mark_eV": -0.2}, "Ga 4s": {"electrons_per_atom": 1.3, "centre_eV": -6.26, "lower_mark_eV": -8.7, "upper_mark_eV": -2.5}, "Ga 4p": {"electrons_per_atom": 2.7, "centre_eV": -2.41, "lower_mark_eV": -6.2, "upper_mark_eV": -0.6}}, "states_at_the_fermi_level_per_eV_per_atom": 0.43, "mean_states_per_eV_per_atom_in_ranges_from_the_fermi_level": {"−1.5 to 0 eV": 0.5, "−0.3 to 0 eV": 0.57, "0 to 0.3 eV": 0.42, "0 to 1.5 eV": 0.4}, "shares_at_the_fermi_level_percent": {"Y 4d": 48, "Ga 4p": 37, "Ga 4s": 4, "the rest": 11}, "states_at_the_fermi_level_per_eV_per_atom_of_its_element": {"Y 4d": 0.92, "Ga 4s": 0.043, "Ga 4p": 0.35}}, "ground_state": {"method": "r²SCAN", "program": "our DFT code", "energy_above_hull_meV_per_atom": 113, "magnetic_order": "none"}, "notes_on_the_results": {"notes": ["Within 1.5 eV of the Fermi level the density of states, per eV and atom and averaged over about 0.1 eV, is highest (0.64) at −1.05 eV. Within 1.5 eV of the Fermi level it is lowest (0.26) at +0.65 eV."]}, "run_times": {"this_property": ["Our DFT code, r²SCAN single point with density of states (18 atoms, 245 k-points, 1,296-point k-mesh for the density of states): 75 s on 16 vCPUs (Intel Xeon)."]}}